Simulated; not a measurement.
{"formula": "CuRh(SO4)2", "space_group": "C2/m", "property": "relaxed structure and formation energy", "method": {"name": "r²SCAN", "program": "dft", "known_error": "On oxides and halides in our tests, it missed measured formation enthalpies by 0.07 eV per atom and volumes by 1% on average. Its competing phases and elements may have used any of our builds. Put on one zero, their energies agreed within 0.13 meV per atom in nine of ten, but about one magnetic run in fifty ended in another state."}, "notes": ["A learned potential took the relaxation's first steps, and DFT finished it. No distortion of lower symmetry was looked for, except any that an order of spins or orbitals brings, so the crystal may be unstable against one.", "The hull is built from a list of measured and predicted phases of these elements, in the same method. Most of those were relaxed by a learned potential and then loosely by DFT, which in a few left the potential's cell as it was.", "In our tests the cohesive energies of 22 transition metals missed by 0.4 eV per atom on average, and a compound carries its elements' errors in proportion.", "A label such as O1 counts that element's sites, in the structure's order.", "Through its 6 O, Cu shares edges with 2 Rh, and corners with 6 S. Through its 6 O, Rh shares edges with 2 Cu, and corners with 6 S. Through its 4 O, S shares corners with 3 Cu and 3 Rh.", "The formation energy is relative to fcc Cu, fcc Rh, orthorhombic S₈ and O₂ molecules.", "Our list of phases has no other structure of this formula, so none was compared.", "r²SCAN binds monovalent Cu in oxides too weakly against divalent Cu and the metal, by about 0.1 eV for each Cu atom in our test against measurement. So it makes Cu₂O unstable against CuO and Cu, though the real one is stable.", "Without a U, r²SCAN can turn an insulating oxide or halide with moments into a metal.", "r²SCAN can give a metal moments that are too large, or that the real one lacks, and can choose the wrong order."], "caution": "Some of these results are doubtful; see the notes after them.", "structure": {"cell": {"a": 7.917, "b": 5.244, "c": 6.67, "beta": 92.64}, "sites": [["Cu", "2a", 0, 0, 0], ["Rh", "2c", 0, 0, 0.5], ["S", "4i", 0.3461, 0, 0.2664], ["O", "4i", 0.241, 0, 0.0817], ["O", "4i", 0.2524, 0, 0.4526], ["O", "8j", 0.0417, 0.268, 0.7323]], "relaxed_in": "r²SCAN", "before_relaxation": {"source": "a calculated one, made by putting other elements into a structure from the Materials Project or the Crystallography Open Database and relaxing it with the learned potential PET-OMat", "space_group": "C2/m", "cell": {"a": 8.157, "b": 5.219, "c": 7.27, "beta": 97.62}, "sites": [["Cu", "2a", 0, 0, 0], ["Rh", "2c", 0, 0, 0.5], ["S", "4i", 0.3302, 0, 0.2863], ["O", "4i", 0.2251, 0, 0.1067], ["O", "4i", 0.2422, 0, 0.4525], ["O", "8j", 0.0593, 0.2658, 0.7083]]}}, "values": {"formation_energy_eV_per_atom": -1.138, "energy_above_hull_meV_per_atom": 40, "cohesive_energy_eV_per_atom": 4.3, "band_gap_eV": 0.0, "states_at_fermi_level_per_eV_per_atom": 0.09, "unenhanced_sommerfeld_coefficient_mJ_per_K2_per_mol_of_atoms": 0.2, "density_g_per_cm3": 4.31, "volume_Å3_per_atom": 11.53, "magnetic_order": "ferrimagnetic", "kind_of_order_is_decided_in_this_method": false, "net_moment_μB_per_formula_unit": 0.0, "dimensions_of_bonding": 3, "is_polar": false, "nearest_neighbours_Å": {"S–O": 1.45, "Cu–O": 1.96, "Rh–O": 2.04}, "neighbours": {"Cu": "6 O (2 at 1.96 and 4 at 2.31 Å, the nearest two 180° apart) [CuO₆ octahedron, uneven bonds, angles 75 to 105°]", "Rh": "6 O (2 at 2.04 and 4 at 2.11 Å) [RhO₆ octahedron, angles 84 to 96°]", "S": "4 O (1 at 1.45, 1 at 1.48 and 2 at 1.51 Å)", "O1": "1 S at 1.45 Å and 1 Cu at 1.96 Å (S–O–Cu 138°)", "O2": "1 S at 1.48 Å and 1 Rh at 2.04 Å (S–O–Rh 132°)", "O3": "1 S at 1.51 Å, 1 Rh at 2.11 Å and 1 Cu at 2.31 Å"}, "shortest_distances_of_other_pairs_Å": {"Cu–Rh": 3.34}, "lowest_mixture_of_other_formulas": [{"formula": "CuSO4", "space_group": "Pnma", "share_of_atoms": 0.5, "formation_energy_eV_per_atom": -1.219, "structure_is_from": "the Materials Project"}, {"formula": "Rh2(SO4)3", "space_group": "R-3", "share_of_atoms": 0.422, "formation_energy_eV_per_atom": -1.198, "structure_is_from": "OQMD"}, {"formula": "Rh2O3", "space_group": "Pbcn", "share_of_atoms": 0.059, "formation_energy_eV_per_atom": -0.894, "structure_is_from": "the Materials Project"}, {"formula": "Rh17S15", "space_group": "Pm-3m", "share_of_atoms": 0.019, "formation_energy_eV_per_atom": -0.553, "structure_is_from": "the Materials Project"}], "energy_above_that_mixture_meV_per_atom": 40}, "notes_on_the_results": {"notes": ["The states at the Fermi level are averaged over about 0.1 eV. Its bands overlap so little that this average may be what gives it most of them, so they and the Sommerfeld coefficient are only rough.", "Another order lies about as low in the rougher runs, and the net moment is small, so the kind of order isn't decided.", "It has no gap, as the valence and conduction bands overlap, by at least 0.03 eV."]}, "run_times": {"relaxation_and_ground_state": ["The learned potential PET-MAD, first guess at the structure, which DFT may not use (12 atoms): 11 s on 4 vCPUs (Intel Xeon).", "r²SCAN single point, 9 runs (12 atoms): from 9 s (144 k-points, light settings) to 15 s (144 k-points, spin-polarised, light settings) on 4 vCPUs (AMD EPYC), summing to 1.9 min.", "r²SCAN single point, 14 runs: from 8 s (24 atoms, 72 k-points, spin-polarised, light settings) to 29 s (24 atoms, 378 k-points, spin-polarised) on 16 vCPUs (AMD EPYC), summing to 3.4 min.", "r²SCAN relaxation, 3 runs (12 atoms): from 14 s (288 k-points, 8 steps) to 49 s (147 k-points, spin-polarised, 12 steps) on 16 vCPUs (AMD EPYC), summing to 79 s.", "r²SCAN single point with band energies, 4 runs (12 atoms, 756 k-points, spin-polarised): from 24 s (bands at 92 k-points) to 37 s (bands at 435 k-points) on 16 vCPUs (AMD EPYC), summing to 1.9 min.", "Together these used 1.9 vCPU-hours."]}}